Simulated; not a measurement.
{"formula": "CoMn3O8", "space_group": "R-3m", "property": "electric field gradients and quadrupole couplings", "method": {"name": "r²SCAN+U (U = 2.3 eV on Co and 1.7 eV on Mn)", "program": "dft", "known_error": "In our tests on 74 crystals, none a known magnet or with a U, 83 quadrupole couplings lay typically 10% from the measured ones, but small ones can be far off, and in four salts with nearly degenerate d orbitals Fe's Mössbauer splittings were mostly 1.6 to 3 times too large."}, "notes": ["The gradients are for atoms at rest. Vzz is the tensor's principal value of largest size. A coupling is the size of eQVzz/h, for the isotope's tabulated quadrupole moment Q (Stone, IAEA, INDC(NDS)-0833, 2021). A site's number counts its element's sites in the structure's order.", "The gradients are those of the magnetic state, whose order, uneven filling of the orbitals or slight distortion can give a site a gradient or an asymmetry that the structure's symmetry forbids. Where it makes a site's atoms differ, the largest is given. An NQR line leaves out the hyperfine field of that order, which would split it.", "The remaining notes are on the crystal's structure and ground state.", "In our tests on oxides, the gap in r²SCAN with a U missed measured ones by 0.5 eV on average, and was about as often too wide as too narrow.", "r²SCAN+U can choose the wrong magnetic order, or give one to a crystal that really has none."], "caution": "Some of these results are doubtful; see the notes after them.", "structure": {"cell": {"a": 5.716, "c": 13.692}, "sites": [["Co", "3a", 0, 0, 0], ["Mn", "9d", 0.5, 0, 0.5], ["O", "6c", 0, 0, 0.2367], ["O", "18h", 0.1468, 0.8532, 0.0869]], "relaxed_in": "r²SCAN+U (U = 2.3 eV on Co and 1.7 eV on Mn)", "starting_structure": "a calculated one from the Alexandria database"}, "values": {"sites": {"Co": {"Vzz_1e21_V_per_m2": 16.5, "asymmetry": 0.0, "Vzz_axis": "along c", "isotope": "59Co", "quadrupole_coupling_size_MHz": 168, "highest_NQR_line_MHz": 36.0}, "Mn": {"Vzz_1e21_V_per_m2": -2.76, "asymmetry": 0.13, "isotope": "55Mn", "quadrupole_coupling_size_MHz": 22.0, "highest_NQR_line_MHz": 6.59}, "O1": {"Vzz_1e21_V_per_m2": -3.79, "asymmetry": 0.0, "isotope": "17O", "quadrupole_coupling_size_MHz": 2.34, "highest_NQR_line_MHz": 0.703}, "O2": {"Vzz_1e21_V_per_m2": -3.82, "asymmetry": 0.95, "isotope": "17O", "quadrupole_coupling_size_MHz": 2.36, "highest_NQR_line_MHz": 0.63}}}, "ground_state": {"method": "r²SCAN+U", "program": "dft", "energy_above_hull_meV_per_atom": 117, "magnetic_order": "ferromagnetic"}, "notes_on_the_results": {"notes": ["By Löwdin's projections, Co's d orbitals hold 7.09 electrons, and dxy + dx²−y² − (dxz + dyz)/2 − dz² is +0.61, with z along the axis of Vzz. These counts move charge from anions to cations, so they compare only between sites with like neighbours, and to about 0.03 electron. A positive imbalance makes Vzz more positive, but uneven p orbitals, which aren't counted, often outweigh it.", "Where the asymmetry is near 1, Vzz's sign and axis say little.", "The remaining notes are on the crystal's structure and ground state.", "Another structure of this formula, one from the Materials Project in space group R-3m too but with its atoms arranged differently, lies 25 meV per atom below the crystal.", "The electrons with a U may settle in several states, and this is the lowest that a search found in this cell."]}, "run_times": {"this_property": ["r²SCAN+U single point with electric field gradients (12 atoms, 400 k-points, spin-polarised): 34 s on 4 vCPUs (Intel Xeon).", "r²SCAN+U single point (12 atoms, 400 k-points, spin-polarised): 2.1 min on 4 vCPUs (Intel Xeon).", "Together these used 11 vCPU-minutes."]}}